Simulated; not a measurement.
{"formula": "ScPd", "space_group": "Pm-3m", "property": "surface energy and work function", "of": {"face": "(1 0 0)", "termination": "half a plane of Pd, with Sc at 1.65 Å beneath it as cut"}, "method": {"name": "r²SCAN on a slab", "program": "dft", "known_error": "In our r²SCAN tests, work functions were 0.2 eV too low on average and up to 0.7 (37 faces of 16 crystals), and five elements' mean surface energies within 21% of measurement; compounds' are untested."}, "notes": ["The surface stress is rough: in our test on one face of a metal, it went from 0.8 to 1.9 N/m with the mesh and the thickness.", "The cut leaves half of one plane on each side, and a face that ends in a whole plane can have very different values.", "The cut breaks 36.9 Sc–Pd (2.85 Å), 27.6 Pd–Pd (3.29 Å) and 9.2 Sc–Sc (3.29 Å) bonds per nm², for the two new faces together.", "The slab is bare and stoichiometric. A learned potential (PET-OMat) chose its cut and starting positions, from which r²SCAN relaxed it. A reconstruction may have been missed, and no other thickness was tried."], "caution": "The crystal's structure or ground state is in some doubt; see the notes after the results.", "values": {"surface_energy_J_per_m2": 1.67, "work_function_eV": 4.12, "tensile_surface_stress_averaged_over_directions_N_per_m": 0.6, "outer_atoms_move_out_from_slab_middle_A": {"Pd": -0.29}}, "structure": {"cell": {"a": 3.294}, "sites": [["Sc", "1a", 0, 0, 0], ["Pd", "1b", 0.5, 0.5, 0.5]], "relaxed_in": "r²SCAN", "starting_structure": "a measured one from the Crystallography Open Database", "slab": {"atoms": 20, "thickness_A": 16.5, "surface_cell": {"a": 4.66, "b": 4.66, "gamma": 90.0}}}, "ground_state": {"method": "r²SCAN", "program": "dft", "energy_above_hull_meV_per_atom": 0, "magnetic_order": "none"}, "notes_on_the_results": {"notes": ["Another cut of this face gives 1.72 J/m², as the mean of its two sides.", "The remaining notes are on the crystal's structure and ground state.", "Learned potentials relaxed some other structures of this formula and put them higher, and DFT didn't calculate them, so one may still be lower."]}, "run_times": {"this_property": ["The learned potential PET-OMat, first guess at the structure, which DFT may not use (2 atoms): 8 s on 4 vCPUs (AMD EPYC).", "The learned potential PET-OMat, screening and relaxations of candidate slabs, 3 runs (at most 112 atoms): from 18 s (1 face) to 31 s (7 faces) on 16 vCPUs, summing to 70 s.", "r²SCAN relaxation in a fixed cell (14 atoms, 88 k-points, cell with vacuum, 4 steps): 61 s on 4 vCPUs (Intel Xeon).", "r²SCAN single point, 3 runs: from 21 s (2 atoms, 5,712 k-points) to 69 s (14 atoms, 204 k-points, cell with vacuum) on 4 vCPUs (Intel Xeon 6975P-C), summing to 2.1 min.", "r²SCAN relaxation in a fixed cell, 4 runs (cell with vacuum, 4 steps): from 10 s (10 atoms, 121 k-points) to 31 s (32 atoms, 40 k-points) on 16 vCPUs, summing to 81 s.", "r²SCAN single point, 4 runs: from 13 s (2 atoms, 5,780 k-points) to 46 s (10 atoms, 289 k-points, cell with vacuum) on 4 vCPUs (Intel Xeon), summing to 1.8 min.", "r²SCAN single point, 3 runs (cell with vacuum): from 9 s (16 atoms, 144 k-points) to 49 s (32 atoms, 84 k-points) on 16 vCPUs (AMD EPYC), summing to 73 s.", "Together these used 80 vCPU-minutes.", "These runs were for 5 cuts of its faces together."]}}